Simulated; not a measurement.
{"formula": "Ag2Au3S3", "space_group": "C2", "property": "orbital make-up of the electronic states", "method": {"name": "r²SCAN+rVV10, with Löwdin's projections of the states", "program": "our DFT code", "known_error": "In our tests on 61 crystals, our DFT code and VASP agreed within 0.05 eV on a centre and 1 point on a share nine times in ten, but another choice of orbitals often changes a share by 10 to 60% of itself, and typically moves a centre by 0.1 eV, or by 0.3 for an early metal's d and 0.7 for a metal's p."}, "notes": ["Our DFT code projects the states on free atoms' orbitals, made orthogonal by Löwdin's method, and our own script averages over energy, so counts and shares are approximate.", "A shell's centre is the mean energy of the middle 80% of its filled states, over all its element's atoms, and its marks are the means around their 10% and 90% points. Its count includes its share of the bonds, so a formally empty shell has one too.", "Energies are from the Fermi level, and states are counted down to −12 eV, or −17 for S 3p. A shell may have gaps between its marks, so its centre is a mean and needn't be a level. Weight in a distant band can pull a mark far out, and the centre too.", "Densities of states are of both spins, and are converged to about 5%, except beside narrow peaks and in dips. Those at the Fermi level are averaged over about 0.1 eV, so beside a steep edge they take in its tail.", "The rest of the states lies in shells that aren't named, such as most elements' outer s, or in no orbital, as between the atoms. Most metals' empty p shells aren't projected on, so their neighbours' counts and shares take in part of that weight.", "These states are calculated without spin–orbit coupling, which would split Au 5d."], "caution": "The crystal's structure or ground state is in some doubt; see the notes after the results.", "structure": {"cell": {"a": 9.759, "b": 7.425, "c": 4.895, "beta": 81.28}, "sites": [["Ag", "4c", 0.1882, 0, 0.6306], ["Au", "2a", 0, 0.232, 0], ["Au", "4c", 0.1358, 0.7026, 0.1004], ["S", "2b", 0, 0.7986, 0.5], ["S", "4c", 0.1791, 0.227, 0.2565]], "relaxed_in": "r²SCAN+rVV10", "starting_structure": "a calculated one from the Alexandria database"}, "values": {"filled_shells": {"Ag 4d": {"electrons_per_atom": 9.8, "centre_eV": -3.83, "lower_mark_eV": -5.3, "upper_mark_eV": -2.1}, "Au 5d": {"electrons_per_atom": 9.5, "centre_eV": -3.72, "lower_mark_eV": -5.7, "upper_mark_eV": -2.0}, "S 3p": {"electrons_per_atom": 4.7, "centre_eV": -3.64, "lower_mark_eV": -6.6, "upper_mark_eV": -0.7}}, "states_at_the_fermi_level_per_eV_per_atom": 0.49, "mean_states_per_eV_per_atom_in_ranges_from_the_fermi_level": {"−1.5 to 0 eV": 0.6, "−0.3 to 0 eV": 0.45, "0 to 0.3 eV": 0.37, "0 to 1.5 eV": 0.083}, "shares_at_the_fermi_level_percent": {"S 3p": 55, "Ag 4d": 19, "Au 5d": 17, "the rest": 10}, "states_at_the_fermi_level_per_eV_per_atom_of_its_element": {"Ag 4d": 0.37, "Au 5d": 0.23, "S 3p": 0.72}}, "ground_state": {"method": "r²SCAN+rVV10", "program": "our DFT code", "energy_above_hull_meV_per_atom": 123, "magnetic_order": "none"}, "notes_on_the_results": {"notes": ["Within 1.5 eV of the Fermi level the density of states, per eV and atom and averaged over about 0.1 eV, is highest (0.92) at −1.35 eV. Unaveraged, it is under 0.002, as in a gap or a very light band, from about +0.48 to +1.48 eV.", "The remaining notes are on the crystal's structure and ground state.", "The crystal's relaxation moved far from the starting structure."]}, "run_times": {"this_property": ["Our DFT code, r²SCAN+rVV10 single point with density of states (8 atoms, 288 k-points, 1,694-point k-mesh for the density of states): 59 s on 16 vCPUs (AMD EPYC)."]}}